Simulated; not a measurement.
{"reaction": "Cu(EtCp)2 → Cu(EtCp) + EtCp", "what": "Loss of EtCp from bis(ethylcyclopentadienyl)copper as a radical, in the gas", "ligands": {"EtCp": "ethylcyclopentadienyl"}, "about": "Each species is calculated as one uncharged molecule in vacuum, in its lowest form found, whatever its form in a real solid, liquid or vapour. Molecules are chosen to fill series, and some have never been made.", "series": ["Loss of EtCp from M(EtCp)2 as a radical, in the gas", "Loss of X from CuX2 as a radical, in the gas"], "method": {"program": "The DFT code, in Gaussian basis sets, with all electrons and scalar relativity (X2C).", "structures": "Shapes, conformers and spins were searched with the learned potential OrbMol-v2. The lowest few of each spin were then relaxed in PBE0-D3(BJ), which also gave the harmonic vibrations. That used x2c-TZVPPall on C and H, and the energies' basis on other atoms.", "energies": "Single points on those structures, each with a search for lower electronic states, in x2c-TZVPPall (quadruple zeta from K on) with added diffuse functions, and with no counterpoise correction. Open shells are unrestricted, and so is a singlet where that lowers it. Each species has the spin that is lowest in ωB97M-V, which is the main method. ωB97M(2) is a double hybrid. Its second-order term can fail badly for a partly filled d shell, above all in the first row.", "thermal_terms": "An ideal gas at 1 bar, of rigid rotors with PBE0-D3(BJ)'s unscaled harmonic vibrations. The entropy of modes under about 100 cm⁻¹ is damped by Grimme's formula. Only one conformer counts, so entropies and free energies of floppy molecules are rough. All the methods share these terms, and the spin–orbit shift.", "charges_and_bond_orders": "Intrinsic charges and spin populations come from the DFT code's own form of intrinsic atomic orbitals, and bond orders are Wiberg–Mayer indices in similar orbitals.", "spin_orbit_coupling": "Only degenerate radicals' first-order lowering is counted, from their PBE0 orbitals, or for a free atom from the DFT code's built-in PBE atom."}, "check_against_measurements": "This reaction counts as unchecked, as the check had too few cases like it. On 30 measured transition metals' bond enthalpies (nearly all to F, Cl or methyl, and none of them to Zr or Hf), ωB97M-V is off by a mean of 18 kJ/mol (4.8%), and passes the marks that were set beforehand.", "check_of_the_search": "Of 139 random reactions that were searched again, with 2.5 times the effort and other random starts, 0 of 263 species and 2 of 32 saddles came out over 4 kJ/mol lower. The largest fall in a barrier was 41 kJ/mol (13%). The reaction enthalpies moved by a mean of 0.1 kJ/mol (0.04%). That leaves out 1 whose repeat hadn't ended.", "doubts": ["Some of these results are doubtful; see the notes after them."], "products_less_reactants": {"enthalpy_at_298_K_kJ_per_mol": {"ωB97M-V": 191.3, "PBE0-D3(BJ)": 214.8, "r²SCAN-D4": 250.6, "ωB97M(2)": 221.8}, "agreement": "The 4 values agree on its sign. They span 59 kJ/mol, or 31% of ωB97M-V's.", "its_parts_kJ_per_mol": {"ωB97M-V electronic energy": 201.0, "spin–orbit shift": 0.0, "PBE0-D3(BJ) zero-point energy": -10.1, "heating to 298 K": 0.4}, "PBE0-D3(BJ)_entropy_at_298_K_J_per_mol_K": 195, "ωB97M-V_Gibbs_energy_at_1_bar_kJ_per_mol": {"298 K": 133, "500 K": 91, "700 K": 49}, "D3(BJ)_dispersion's_part_of_PBE0's_value_kJ_per_mol": 27.4}, "the_broken_bond_in_PBE0-D3(BJ)": {"ligand": "EtCp", "binds": "by 2 of its 5 possible donor atoms", "distances_Å": {"Cu–C": [2.029, 2.044, 2.7, 2.726, 3.051]}, "sum_of_those_bonds'_orders": 0.77, "ligand's_intrinsic_charge_e": -0.42, "ligand's_Bader_charge_e": -0.28, "electronic_energy_to_part_the_unrelaxed_fragments_kJ_per_mol": 256, "their_relaxation_afterwards_kJ_per_mol": {"the rest": -7, "the ligand": -23}}, "ceilings_on_the_rate": {"method": "A rough ceiling, as no path was searched: the equilibrium constant, times the rate at which the two products would rejoin if every collision of hard spheres 5 Å across did so, and at most kT/h. A barrier to rejoining, a change of spin or the need to line up makes the real rate lower, perhaps by powers of ten. It's the forward rate alone, in the high-pressure limit, so a small molecule at a reactor's pressure can be far slower, and a surface far faster. The rates aren't checked against measurements, and an error of 10 kJ/mol changes one 8-fold at 300 °C. The methods share their entropies, whose error can be tenfold too, and isn't in the spread.", "200 °C": {"log10_of_the_rate_per_s": {"ωB97M-V": -1.0, "PBE0-D3(BJ)": -3.6, "r²SCAN-D4": -7.5, "ωB97M(2)": -4.4}, "spread_across_methods_in_powers_of_ten": 6.5, "in_ωB97M-V": {"set_by": "the products' parting", "ΔH_kJ_per_mol": 190, "log10_of_the_prefactor_of_exp(−ΔH/RT)_per_s": 19.9}}, "300 °C": {"log10_of_the_rate_per_s": {"ωB97M-V": 2.7, "PBE0-D3(BJ)": 0.6, "r²SCAN-D4": -2.7, "ωB97M(2)": 0.0}, "spread_across_methods_in_powers_of_ten": 5.4, "in_ωB97M-V": {"set_by": "the products' parting", "ΔH_kJ_per_mol": 188, "log10_of_the_prefactor_of_exp(−ΔH/RT)_per_s": 19.9}}, "400 °C": {"log10_of_the_rate_per_s": {"ωB97M-V": 5.4, "PBE0-D3(BJ)": 3.5, "r²SCAN-D4": 0.8, "ωB97M(2)": 3.0}, "spread_across_methods_in_powers_of_ten": 4.6, "in_ωB97M-V": {"set_by": "the products' parting", "ΔH_kJ_per_mol": 187, "log10_of_the_prefactor_of_exp(−ΔH/RT)_per_s": 19.9}}}, "species": [{"species": "Cu(EtCp)2", "name": "bis(ethylcyclopentadienyl)copper", "formula": "C14H18Cu", "spin": "doublet", "⟨S²⟩_in_ωB97M-V": 0.777, "starts_relaxed": {"by the learned potential": 48, "by DFT, until clearly higher": 3}, "in_PBE0-D3(BJ)": {"bonds_to_the_centre": [{"ligand": "EtCp", "count": 1, "binds": "by 2 of its 5 possible donor atoms", "distances_Å": {"Cu–C": [2.029, 2.044, 2.7, 2.726, 3.051]}, "sum_of_those_bonds'_orders": 0.77, "ligand's_intrinsic_charge_e": -0.42}, {"ligand": "EtCp", "count": 1, "binds": "by 5 of its 5 possible donor atoms", "distances_Å": {"Cu–C": [2.174, 2.19, 2.2, 2.214, 2.214]}, "sum_of_those_bonds'_orders": 0.6, "ligand's_intrinsic_charge_e": -0.64}], "angles_degrees": {"EtCp–Cu–EtCp": [178]}, "centre's_charge_e": {"intrinsic": 1.05, "Bader": 0.67}, "centre's_intrinsic_spin_population": 0.29, "dipole_moment_D": 0.77, "highest_filled_level_eV": -5.38, "orbital_gap_eV": 2.56, "zero_point_energy_kJ_per_mol": 731.1, "entropy_at_298_K_J_per_mol_K": 531, "strongest_harmonic_infrared_bands_[cm⁻¹,km/mol]": [[788, 55], [1342, 70], [1373, 64], [1383, 86], [3125, 95]], "atoms_Å": "Cu 0.000 0.000 0.000; C 2.027 1.823 1.371; C 0.728 2.322 1.170; C 0.378 3.670 0.636; C -1.089 3.859 0.296; C -0.202 1.294 1.550; C 0.556 0.158 1.961; C 1.941 0.521 1.842; H 2.939 2.349 1.127; H 0.683 4.425 1.370; H 0.992 3.870 -0.249; H -1.719 3.763 1.182; H -1.266 4.848 -0.129; H -1.424 3.113 -0.429; H -1.254 1.451 1.741; H 0.179 -0.681 2.527; H 2.772 -0.138 2.052; C 1.068 -0.650 -1.811; C 0.232 0.423 -2.161; C 0.631 1.732 -2.762; C 2.091 2.093 -2.549; C -1.117 0.013 -1.884; C -1.103 -1.311 -1.402; C 0.251 -1.713 -1.315; H 2.144 -0.669 -1.881; H -0.009 2.521 -2.357; H 0.417 1.706 -3.837; H 2.752 1.368 -3.027; H 2.334 2.112 -1.484; H 2.316 3.073 -2.973; H -1.995 0.620 -2.051; H -1.962 -1.895 -1.112; H 0.609 -2.669 -0.965"}}, {"species": "Cu(EtCp)", "name": "(ethylcyclopentadienyl)copper", "formula": "C7H9Cu", "spin": "singlet", "spins_tried": ["singlet", "triplet"], "starts_relaxed": {"by the learned potential": 38, "by DFT, until clearly higher": 3}, "in_PBE0-D3(BJ)": {"bonds_to_the_centre": [{"ligand": "EtCp", "count": 1, "binds": "by 5 of its 5 possible donor atoms", "distances_Å": {"Cu–C": [2.148, 2.155, 2.155, 2.16, 2.164]}, "sum_of_those_bonds'_orders": 0.66, "ligand's_intrinsic_charge_e": -0.89}], "centre's_charge_e": {"intrinsic": 0.89, "Bader": 0.54}, "dipole_moment_D": 2.14, "highest_filled_level_eV": -5.46, "orbital_gap_eV": 3.35, "zero_point_energy_kJ_per_mol": 364.2, "entropy_at_298_K_J_per_mol_K": 381, "strongest_harmonic_infrared_bands_[cm⁻¹,km/mol]": [[768, 82], [832, 32], [3024, 32], [3111, 47], [3123, 34]], "atoms_Å": "Cu 0.000 0.000 0.000; C 0.750 -1.034 1.727; C 1.856 -0.609 0.931; C 3.008 0.235 1.377; C 2.605 1.516 2.092; C 1.727 -1.244 -0.339; C 0.560 -2.061 -0.324; C -0.044 -1.931 0.955; H 0.577 -0.771 2.760; H 3.623 0.478 0.507; H 3.648 -0.356 2.042; H 2.012 2.155 1.431; H 1.998 1.304 2.974; H 3.480 2.082 2.418; H 2.435 -1.160 -1.151; H 0.219 -2.695 -1.128; H -0.926 -2.450 1.297"}}, {"species": "EtCp", "name": "ethylcyclopentadienyl radical", "formula": "C7H9", "smiles": "CCC1=CC=C[CH]1", "spin": "doublet", "⟨S²⟩_in_ωB97M-V": 0.765}], "notes_on_the_results": {"doubts": ["Without the double hybrid the functionals' values of the reaction energy still span 59 kJ/mol, and no CCSD(T) decides between them."]}, "run_times": ["search over shapes, conformers and spins, with the learned potential OrbMol-v2, 3 runs (16 to 33 atoms): 31 to 504 s each on 4 vCPUs (AMD EPYC).", "PBE0-D3(BJ) relaxations and vibrations, in the DFT code (33 atoms): 1,031 s on 16 vCPUs (AMD EPYC).", "single points in four functionals, with PBE0's charges and bond orders, in the DFT code (33 atoms): 302 s on 16 vCPUs (AMD EPYC).", "PBE0-D3(BJ) relaxations and vibrations, in the DFT code, 2 runs (16 to 17 atoms): 40 to 398 s each on 8 vCPUs (AMD EPYC).", "single points in four functionals, with PBE0's charges and bond orders, in the DFT code, 2 runs (16 to 17 atoms): 56 to 610 s each on 8 vCPUs (AMD EPYC).", "PBE0-D3(BJ) single points of the two unrelaxed fragments, in the DFT code (17 atoms): 53 s on 8 vCPUs (AMD EPYC)."]}